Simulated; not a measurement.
{"formula": "AgPd2O3", "space_group": "P-3m1", "property": "band gap under pressure", "method": {"name": "r²SCAN, from cells of slightly less and more volume with the shape and atoms relaxed, at 0 K", "program": "dft", "known_error": "In our tests of r²SCAN on nine mostly stiff crystals without moments, the gap's dE/d ln V was on average 1.0 eV from the measured one and its dE/dP 7 meV per GPa, though a soft crystal's error per GPa can be many times that."}, "notes": ["The remaining notes are on the crystal's structure and ground state.", "r²SCAN puts Cu's and Ag's filled d levels too high, so such a compound's gap is typically 0.8 to 1.5 eV too narrow, and can close."], "caution": "Some of these results are doubtful; see the notes after them.", "values": {"gap_slope_with_pressure_meV_per_GPa": -4.3, "gap_slope_with_log_volume_eV": 0.38, "least_direct_gap_slope_with_log_volume_eV": 0.93, "hydrostatic_bulk_modulus_GPa": 88.1}, "structure": {"cell": {"a": 6.131, "c": 4.912}, "sites": [["Ag", "2d", "1/3", "2/3", 0.4412], ["Pd", "1a", 0, 0, 0], ["Pd", "3e", 0.5, 0, 0], ["O", "6i", 0.17, 0.83, 0.7986]], "relaxed_in": "r²SCAN", "starting_structure": "a calculated one from the Alexandria database"}, "ground_state": {"method": "r²SCAN", "program": "dft", "energy_above_hull_meV_per_atom": 54, "band_gap_eV": 0.21, "magnetic_order": "none"}, "notes_on_the_results": {"notes": ["With 1% less and more volume (steps of 0.01 in ln V), and the shape and atoms relaxed, the pressure changes by +0.91 and −0.85 GPa, which is a bulk modulus of 88.1 GPa. Each 1% of volume changes a by 0.21% and c by 0.59%.", "The r²SCAN gap changes by −4 meV when squeezed and by +4 meV when stretched, so dE/d ln V is 0.38 eV and dE/dP is −4.3 meV per GPa.", "The least direct gap changes by −9 meV when squeezed and by +9 meV when stretched, so its dE/d ln V is 0.93 eV and its dE/dP is −10.6 meV per GPa.", "A slope of under 1 eV in the volume is within the method's error, so even its sign is unsure."]}, "run_times": {"this_property": ["r²SCAN relaxation in a fixed cell, 5 runs (12 atoms, 252 k-points): from 5 s (1 step) to 13 s (2 steps) on 16 vCPUs, summing to 44 s.", "r²SCAN single point with band energies, 3 runs (12 atoms, 175 k-points, bands at 119 k-points): 7 to 10 s each on 16 vCPUs (AMD EPYC), summing to 25 s.", "Together these used 18 vCPU-minutes."]}}